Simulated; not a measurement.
{"formula": "KNaRe2O8", "space_group": "C2/m", "property": "effective masses", "method": {"name": "r²SCAN without spin–orbit coupling or phonons, as the bare bands' conductivity masses, averaged over each edge's carriers at 300 K", "program": "The DFT code and BoltzTraP2 26.3.1"}, "notes": ["A carrier's mass is the harmonic mean over directions.", "The distance to the next band is the least at one k-point, among the states within 0.1 eV of the edge.", "Spin–orbit coupling on its heavy atoms can change the masses markedly.", "Coordinates of k are in the reciprocal axes of the conventional cell.", "The remaining notes are on the crystal's structure and ground state.", "The gap in r²SCAN is typically 20 to 30% too narrow, by our tests."], "caution": "Some of these results are doubtful; see the notes after them.", "values": {"electron_mass_mₑ": 5.7, "electron_masses_by_direction_mₑ": {"at 16° from a": 4.0, "at 16° from the normal to the ab plane": 6.7, "along b": 7.5}, "electron_density_of_states_mass_mₑ": 9.9, "effective_density_of_conduction_states_at_300_K_per_cm3": 7.8e+20, "conduction_bottom_at": "zone-boundary point k = (0.5, 0.5, −0.5)", "distance_to_the_next_conduction_band_eV": 0.01, "hole_mass_mₑ": 6.4, "hole_masses_by_direction_mₑ": {"at 14° from the normal to the bc plane": 3.8, "along b": 7.2, "at 14° from c": 15}, "hole_density_of_states_mass_mₑ": 18, "effective_density_of_valence_states_at_300_K_per_cm3": 2e+21, "valence_top_at": "zone-boundary point k = (0, 0, 0.5)", "distance_to_the_next_valence_band_eV": 0.0}, "structure": {"cell": {"a": 10.671, "b": 5.874, "c": 6.807, "beta": 111.46}, "sites": [["K", "2a", 0, 0, 0], ["Na", "2d", 0, 0.5, 0.5], ["Re", "4i", 0.2113, 0, 0.6802], ["O", "4i", 0.1551, 0, 0.4078], ["O", "4i", 0.3853, 0, 0.7783], ["O", "8j", 0.1475, 0.2381, 0.761]], "relaxed_in": "r²SCAN", "starting_structure": "a calculated one from the Alexandria database"}, "ground_state": {"method": "r²SCAN", "program": "dft", "energy_above_hull_meV_per_atom": 50, "magnetic_order": "none"}, "notes_on_the_results": {"on_the_method": {"known_error": "We have no test on bands as narrow as its electrons' and holes', whose masses depend strongly on the functional, and whose real carriers often hop as small polarons."}}, "run_times": {"this_property": ["r²SCAN single point with band energies, 2 runs (12 atoms, 48 k-points): 7 s (bands at 1 k-point) and 11 s (bands at 82 k-points) on 4 vCPUs (Intel Xeon).", "r²SCAN single point with band energies, 4 runs (12 atoms, 48 k-points): from 11 s (bands at 298 k-points) to 15 s (bands at 320 k-points) on 16 vCPUs (Intel Xeon), summing to 52 s.", "BoltzTraP2, band interpolation and Boltzmann transport (12 atoms, 11 bands, 576 irreducible k-points): 19 s on 4 vCPUs (AMD EPYC).", "Together these used 16 vCPU-minutes."]}}